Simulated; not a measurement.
{"formula": "NaHg2AcF8", "space_group": "P2/m", "property": "spin–orbit splittings at the band edges", "method": {"name": "r²SCAN with spin–orbit coupling", "program": "dft", "known_error": "In our tests on 11 semiconductors with no atom heavier than tellurium, r²SCAN's split-off energies were typically 5% under the measured ones (in Carrier and Wei, arXiv:cond-mat/0403409), while its gaps are usually too narrow, and its spin splittings have had only one test against measurement (Sakano et al., arXiv:1205.3005)."}, "notes": ["The bands, and so the gap, were made self-consistent with spin–orbit coupling, with no atom moved.", "The crystal has an inversion, which with time reversal keeps every level twofold, so no band's spins are split.", "Coordinates of k are in the reciprocal axes of the conventional cell.", "The remaining notes are on the crystal's structure and ground state.", "The gap of a halide in r²SCAN is typically 25 to 35% too narrow, by our tests.", "With spin–orbit coupling a gap in r²SCAN is usually too narrow, so it needn't be nearer the real one than the gap without."], "structure": {"cell": {"a": 5.603, "b": 4.045, "c": 8.225, "beta": 90.66}, "sites": [["Na", "1a", 0, 0, 0], ["Hg", "2n", 0.4706, 0.5, 0.7843], ["Ac", "1c", 0, 0, 0.5], ["F", "2m", 0.2153, 0, 0.7678], ["F", "2m", 0.3045, 0, 0.2844], ["F", "2n", 0.2476, 0.5, 0.0248], ["F", "2n", 0.2538, 0.5, 0.5387]], "relaxed_in": "r²SCAN", "starting_structure": "a calculated one from the Alexandria database"}, "values": {"r²SCAN_gap_without_the_coupling_eV": 2.85, "r²SCAN_gap_with_the_coupling_eV": 2.72, "valence_top_at": "near k = (0.35, 0.5, −0.44)", "conduction_bottom_at": "Γ", "valence_spin_splitting_meV": 0, "valence_spin_splitting_coefficient_α_eV_Å": 0, "conduction_spin_splitting_meV": 0, "conduction_spin_splitting_coefficient_α_eV_Å": 0}, "ground_state": {"method": "r²SCAN", "program": "dft", "energy_above_hull_meV_per_atom": 66, "magnetic_order": "none"}, "notes_on_the_results": {"notes": ["Without the coupling, neither edge is a threefold level that lies clear of the other bands, so no split-off energy is given.", "The remaining notes are on the crystal's structure and ground state.", "The crystal's relaxation began in space group P-1 with 12 atoms in the primitive cell, and ended within 0.03 Å of the higher symmetry of space group P2/m."]}, "run_times": {"this_property": ["r²SCAN+SOC single point with band energies (12 atoms, 48 k-points, with a search for the band edges over many further k-points): 7.5 min on 16 vCPUs (Intel Xeon)."]}}